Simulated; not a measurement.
{"material": "amorphous Zr₀.₇Er₀.₃O₁.₈₅ on 4H-SiC", "family": "amorphous insulators on GaN and silicon carbide", "design": {"channel": "4H-SiC", "host": "Zr", "guest": "Er", "share": 0.3, "nitrogen": 0}, "what": "one periodic stack of amorphous Zr₀.₇Er₀.₃O₁.₈₅ and 4H-SiC(0001), with two interfaces", "formula": "Er10Zr23C120H24O73Si120", "method": "Quenched from the melt with the learned potential PET-MAD, and partly relaxed in r²SCAN (our DFT code) with the channel's inner planes held. The barriers use this stack's line-up, HSE06 edges for the channel, and dielectric-dependent PBE0 edges for the vibrating glass. The channel is two mirrored halves, whose backs are capped with hydrogen and face each other across a gap.", "check_against_measurements": {"summary": "Barriers for holes were compared with 18 photoemission values from three groups, mostly of simple oxides on GaN. A change of insulator within one group's values was 0.63 eV off, against 1.03 eV for predicting no change, but among the metal oxides alone it was hardly better than predicting no change. Barriers for electrons failed the same check (1.6 eV off, no better than no change), and oxynitrides, the interface's own dipole and the other properties are unchecked.", "properties": {"barrier for holes": {"bar": "missed, with an error in a change of 0.63 eV, where 0.5 was allowed and predicting no change gives 1.03", "least_change_taken_as_resolved": "0.65 eV"}}, "failed": {"barrier for electrons": "an error in a change of 1.63 eV, against a bar of 0.50 and 1.60 for predicting no change"}}, "known_limit": "Against 12 measured cases on GaN and SiC, ten of this method's conduction edges were within about 0.8 eV, as often high as low. MgO's was about 3 eV too low, and that of an oxide of Al and Ti 1.5 eV too high. So a change in the barrier for electrons between insulators was no better than predicting none. Where our DFT code holds a lanthanide's 4f shell in the core, it uses pslibrary's PAW files with an added f projector. That projector was set by agreement with VASP, so a repeat in VASP isn't wholly independent.", "caveats": ["The learned potential treated Er as Y. DFT has Er with its 4f shell in the core, so the edges leave out any 4f levels.", "By our own rule, a cell is partly crystallised if its cations' strongest Bragg peak is over half a perfect crystal's. Glassy ones have 0.15 to 0.4 of it, and some lie between.", "The hybrid's gaps of these glasses can miss those of real films by about 2 eV either way. Silica's is 9.9 eV against a measured 8.9 (Afanas'ev and Stesmans, 2000), and MgO's barriers on GaN are 2.3 eV for holes and 0.1 for electrons, against a measured 1.2 and 2.8 (Supardan and colleagues, 2019)."], "quench_ps": 13.8, "partly_crystallised": false, "strongest_bragg_peak_of_the_cations": 0.425, "barriers_ev": {"electrons": 0.212, "holes": 2.426}, "r2scan_gap_at_one_k_point_ev": 2.46, "largest_force_left_ev_angstrom": 0.098, "structure_from_learned_potential": {"lattice_angstrom": [[9.228, 5.328, 0.0], [-9.228, 5.328, 0.0], [0.0, 0.0, 44.313]], "sites_fractional": [["Si", 0.9948, 0.4993, 0.6187], ["Si", 0.1674, 0.8309, 0.6178], ["Si", 0.0021, 0.9993, 0.617], ["Si", 0.1644, 0.3342, 0.6189], ["Si", 0.3344, 0.6672, 0.6196], ["Si", 0.3351, 0.1652, 0.6196], ["Si", 0.5036, 0.5022, 0.6193], ["Si", 0.6687, 0.8332, 0.6184], ["Si", 0.5004, 0.9997, 0.6191], ["Si", 0.6634, 0.3312, 0.6189], ["Si", 0.8351, 0.6718, 0.6187], ["Si", 0.8325, 0.165, 0.6184], ["C", 0.1659, 0.6639, 0.6047], ["C", 0.3342, 0.9998, 0.6047], ["C", 0.1693, 0.1688, 0.6051], ["C", 0.3334, 0.5001, 0.6053], ["C", 0.4998, 0.8335, 0.6048], ["C", 0.4986, 0.332, 0.6047], ["C", 0.6675, 0.6673, 0.604], ["C", 0.8354, 0.0002, 0.6039], ["C", 0.6661, 0.1661, 0.6048], ["C", 0.8296, 0.4998, 0.6047], ["C", 0.0027, 0.8342, 0.6035], ["C", 0.9987, 0.3337, 0.6046], ["Si", 0.1666, 0.666, 0.5619], ["Si", 0.3337, 0.0002, 0.5618], ["Si", 0.1676, 0.1674, 0.5619], ["Si", 0.3333, 0.5001, 0.5622], ["Si", 0.4996, 0.8332, 0.562], ["Si", 0.4997, 0.333, 0.562], ["Si", 0.6667, 0.6666, 0.5618], ["Si", 0.8336, 0.9999, 0.5615], ["Si", 0.6664, 0.1665, 0.5619], ["Si", 0.8323, 0.4998, 0.562], ["Si", 0.0002, 0.8333, 0.5613], ["Si", 0.9998, 0.3335, 0.5618], ["C", 0.1667, 0.5, 0.5475], ["C", 0.3333, 0.8333, 0.5475], ["C", 0.1667, 1.0, 0.5475], ["C", 0.3333, 0.3333, 0.5475], ["C", 0.5, 0.6667, 0.5475], ["C", 0.5, 0.1667, 0.5475], ["C", 0.6667, 0.5, 0.5475], ["C", 0.8333, 0.8333, 0.5475], ["C", 0.6667, 1.0, 0.5475], ["C", 0.8333, 0.3333, 0.5475], ["C", 0.0, 0.6667, 0.5475], ["C", 0.0, 0.1667, 0.5475], ["Si", 0.1667, 0.5, 0.5048], ["Si", 0.3333, 0.8333, 0.5048], ["Si", 0.1667, 1.0, 0.5048], ["Si", 0.3333, 0.3333, 0.5048], ["Si", 0.5, 0.6667, 0.5048], ["Si", 0.5, 0.1667, 0.5048], ["Si", 0.6667, 0.5, 0.5048], ["Si", 0.8333, 0.8333, 0.5048], ["Si", 0.6667, 1.0, 0.5048], ["Si", 0.8333, 0.3333, 0.5048], ["Si", 0.0, 0.6667, 0.5048], ["Si", 0.0, 0.1667, 0.5048], ["C", 0.1667, 0.6667, 0.4905], ["C", 0.3333, 0.0, 0.4905], ["C", 0.1667, 0.1667, 0.4905], ["C", 0.3333, 0.5, 0.4905], ["C", 0.5, 0.8333, 0.4905], ["C", 0.5, 0.3333, 0.4905], ["C", 0.6667, 0.6667, 0.4905], ["C", 0.8333, 0.0, 0.4905], ["C", 0.6667, 0.1667, 0.4905], ["C", 0.8333, 0.5, 0.4905], ["C", 0.0, 0.8333, 0.4905], ["C", 0.0, 0.3333, 0.4905], ["Si", 0.1667, 0.6667, 0.4479], ["Si", 0.3333, 0.0, 0.4479], ["Si", 0.1667, 0.1667, 0.4479], ["Si", 0.3333, 0.5, 0.4479], ["Si", 0.5, 0.8333, 0.4479], ["Si", 0.5, 0.3333, 0.4479], ["Si", 0.6667, 0.6667, 0.4479], ["Si", 0.8333, 0.0, 0.4479], ["Si", 0.6667, 0.1667, 0.4479], ["Si", 0.8333, 0.5, 0.4479], ["Si", 0.0, 0.8333, 0.4479], ["Si", 0.0, 0.3333, 0.4479], ["C", 1.0, 0.5, 0.4339], ["C", 0.1667, 0.8333, 0.4339], ["C", 0.0, 0.0, 0.4339], ["C", 0.1667, 0.3333, 0.4339], ["C", 0.3333, 0.6667, 0.4339], ["C", 0.3333, 0.1667, 0.4339], ["C", 0.5, 0.5, 0.4339], ["C", 0.6667, 0.8333, 0.4339], ["C", 0.5, 1.0, 0.4339], ["C", 0.6667, 0.3333, 0.4339], ["C", 0.8333, 0.6667, 0.4339], ["C", 0.8333, 0.1667, 0.4339], ["Si", 1.0, 0.5, 0.3911], ["Si", 0.1667, 0.8333, 0.3911], ["Si", 0.0, 0.0, 0.3911], ["Si", 0.1667, 0.3333, 0.3911], ["Si", 0.3333, 0.6667, 0.3911], ["Si", 0.3333, 0.1667, 0.3911], ["Si", 0.5, 0.5, 0.3911], ["Si", 0.6667, 0.8333, 0.3911], ["Si", 0.5, 1.0, 0.3911], ["Si", 0.6667, 0.3333, 0.3911], ["Si", 0.8333, 0.6667, 0.3911], ["Si", 0.8333, 0.1667, 0.3911], ["C", 0.1667, 0.6667, 0.3769], ["C", 0.3333, 0.0, 0.3769], ["C", 0.1667, 0.1667, 0.3769], ["C", 0.3333, 0.5, 0.3769], ["C", 0.5, 0.8333, 0.3769], ["C", 0.5, 0.3333, 0.3769], ["C", 0.6667, 0.6667, 0.3769], ["C", 0.8333, 0.0, 0.3769], ["C", 0.6667, 0.1667, 0.3769], ["C", 0.8333, 0.5, 0.3769], ["C", 0.0, 0.8333, 0.3769], ["C", 0.0, 0.3333, 0.3769], ["H", 0.1667, 0.6667, 0.3528], ["H", 0.3333, 0.0, 0.3528], ["H", 0.1667, 0.1667, 0.3528], ["H", 0.3333, 0.5, 0.3528], ["H", 0.5, 0.8333, 0.3528], ["H", 0.5, 0.3333, 0.3528], ["H", 0.6667, 0.6667, 0.3528], ["H", 0.8333, 0.0, 0.3528], ["H", 0.6667, 0.1667, 0.3528], ["H", 0.8333, 0.5, 0.3528], ["H", 0.0, 0.8333, 0.3528], ["H", 0.0, 0.3333, 0.3528], ["Si", 0.0019, 0.5069, 0.0008], ["Si", 0.1658, 0.8398, 0.9989], ["Si", 0.0022, 0.009, 0.0018], ["Si", 0.1668, 0.3388, 0.9995], ["Si", 0.3327, 0.6727, 0.9995], ["Si", 0.3311, 0.1719, 0.0002], ["Si", 0.5017, 0.5091, 0.9986], ["Si", 0.668, 0.8414, 0.0004], ["Si", 0.4969, 0.0039, 0.999], ["Si", 0.668, 0.3395, 0.0004], ["Si", 0.8349, 0.6705, 0.0008], ["Si", 0.833, 0.1768, 0.9994], ["C", 0.1676, 0.6743, 0.0139], ["C", 0.3319, 0.0048, 0.0138], ["C", 0.1687, 0.1742, 0.0151], ["C", 0.3342, 0.5058, 0.0133], ["C", 0.4998, 0.839, 0.0136], ["C", 0.5001, 0.3397, 0.0131], ["C", 0.6675, 0.6724, 0.014], ["C", 0.8337, 0.0084, 0.014], ["C", 0.6639, 0.1702, 0.0137], ["C", 0.8335, 0.5037, 0.0148], ["C", 0.0006, 0.8386, 0.0141], ["C", 0.0012, 0.3391, 0.0142], ["Si", 0.167, 0.6683, 0.0566], ["Si", 0.333, 0.0005, 0.0566], ["Si", 0.1673, 0.1682, 0.0572], ["Si", 0.3336, 0.501, 0.0563], ["Si", 0.4998, 0.8344, 0.0565], ["Si", 0.4999, 0.3346, 0.0564], ["Si", 0.6664, 0.6673, 0.0567], ["Si", 0.8332, 0.0016, 0.0567], ["Si", 0.666, 0.1669, 0.0566], ["Si", 0.8332, 0.5003, 0.0571], ["Si", 0.0004, 0.834, 0.0568], ["Si", 0.0003, 0.3341, 0.0567], ["C", 0.1667, 0.5, 0.0709], ["C", 0.3333, 0.8333, 0.0709], ["C", 0.1667, 1.0, 0.0709], ["C", 0.3333, 0.3333, 0.0709], ["C", 0.5, 0.6667, 0.0709], ["C", 0.5, 0.1667, 0.0709], ["C", 0.6667, 0.5, 0.0709], ["C", 0.8333, 0.8333, 0.0709], ["C", 0.6667, 1.0, 0.0709], ["C", 0.8333, 0.3333, 0.0709], ["C", 0.0, 0.6667, 0.0709], ["C", 0.0, 0.1667, 0.0709], ["Si", 0.1667, 0.5, 0.1136], ["Si", 0.3333, 0.8333, 0.1136], ["Si", 0.1667, 1.0, 0.1136], ["Si", 0.3333, 0.3333, 0.1136], ["Si", 0.5, 0.6667, 0.1136], ["Si", 0.5, 0.1667, 0.1136], ["Si", 0.6667, 0.5, 0.1136], ["Si", 0.8333, 0.8333, 0.1136], ["Si", 0.6667, 1.0, 0.1136], ["Si", 0.8333, 0.3333, 0.1136], ["Si", 0.0, 0.6667, 0.1136], ["Si", 0.0, 0.1667, 0.1136], ["C", 0.1667, 0.6667, 0.1279], ["C", 0.3333, 0.0, 0.1279], ["C", 0.1667, 0.1667, 0.1279], ["C", 0.3333, 0.5, 0.1279], ["C", 0.5, 0.8333, 0.1279], ["C", 0.5, 0.3333, 0.1279], ["C", 0.6667, 0.6667, 0.1279], ["C", 0.8333, 0.0, 0.1279], ["C", 0.6667, 0.1667, 0.1279], ["C", 0.8333, 0.5, 0.1279], ["C", 0.0, 0.8333, 0.1279], ["C", 0.0, 0.3333, 0.1279], ["Si", 0.1667, 0.6667, 0.1705], ["Si", 0.3333, 0.0, 0.1705], ["Si", 0.1667, 0.1667, 0.1705], ["Si", 0.3333, 0.5, 0.1705], ["Si", 0.5, 0.8333, 0.1705], ["Si", 0.5, 0.3333, 0.1705], ["Si", 0.6667, 0.6667, 0.1705], ["Si", 0.8333, 0.0, 0.1705], ["Si", 0.6667, 0.1667, 0.1705], ["Si", 0.8333, 0.5, 0.1705], ["Si", 0.0, 0.8333, 0.1705], ["Si", 0.0, 0.3333, 0.1705], ["C", 1.0, 0.5, 0.1845], ["C", 0.1667, 0.8333, 0.1845], ["C", 0.0, 0.0, 0.1845], ["C", 0.1667, 0.3333, 0.1845], ["C", 0.3333, 0.6667, 0.1845], ["C", 0.3333, 0.1667, 0.1845], ["C", 0.5, 0.5, 0.1845], ["C", 0.6667, 0.8333, 0.1845], ["C", 0.5, 1.0, 0.1845], ["C", 0.6667, 0.3333, 0.1845], ["C", 0.8333, 0.6667, 0.1845], ["C", 0.8333, 0.1667, 0.1845], ["Si", 1.0, 0.5, 0.2273], ["Si", 0.1667, 0.8333, 0.2273], ["Si", 0.0, 0.0, 0.2273], ["Si", 0.1667, 0.3333, 0.2273], ["Si", 0.3333, 0.6667, 0.2273], ["Si", 0.3333, 0.1667, 0.2273], ["Si", 0.5, 0.5, 0.2273], ["Si", 0.6667, 0.8333, 0.2273], ["Si", 0.5, 1.0, 0.2273], ["Si", 0.6667, 0.3333, 0.2273], ["Si", 0.8333, 0.6667, 0.2273], ["Si", 0.8333, 0.1667, 0.2273], ["C", 0.1667, 0.6667, 0.2415], ["C", 0.3333, 0.0, 0.2415], ["C", 0.1667, 0.1667, 0.2415], ["C", 0.3333, 0.5, 0.2415], ["C", 0.5, 0.8333, 0.2415], ["C", 0.5, 0.3333, 0.2415], ["C", 0.6667, 0.6667, 0.2415], ["C", 0.8333, 0.0, 0.2415], ["C", 0.6667, 0.1667, 0.2415], ["C", 0.8333, 0.5, 0.2415], ["C", 0.0, 0.8333, 0.2415], ["C", 0.0, 0.3333, 0.2415], ["H", 0.1667, 0.6667, 0.2657], ["H", 0.3333, 0.0, 0.2657], ["H", 0.1667, 0.1667, 0.2657], ["H", 0.3333, 0.5, 0.2657], ["H", 0.5, 0.8333, 0.2657], ["H", 0.5, 0.3333, 0.2657], ["H", 0.6667, 0.6667, 0.2657], ["H", 0.8333, 0.0, 0.2657], ["H", 0.6667, 0.1667, 0.2657], ["H", 0.8333, 0.5, 0.2657], ["H", 0.0, 0.8333, 0.2657], ["H", 0.0, 0.3333, 0.2657], ["O", 0.4263, 0.8166, 0.7799], ["Zr", 0.3598, 0.3681, 0.8194], ["Zr", 0.6523, 0.662, 0.8151], ["O", 0.9977, 0.5125, 0.9643], ["Zr", 0.7806, 0.7875, 0.7346], ["O", 0.6712, 0.8374, 0.6546], ["O", 0.3122, 0.4984, 0.7162], ["O", 0.8073, 0.4051, 0.7712], ["O", 0.2877, 0.7438, 0.7244], ["Zr", 0.0083, 0.6899, 0.8745], ["O", 0.4942, 0.5317, 0.8459], ["O", 0.0812, 0.9044, 0.8846], ["O", 0.5076, 0.4991, 0.6557], ["O", 0.4841, 0.0281, 0.8567], ["Zr", 0.2993, 0.025, 0.8629], ["Zr", 0.7178, 0.7207, 0.9374], ["O", 0.3278, 0.0103, 0.9117], ["Zr", 0.0901, 0.6867, 0.7461], ["O", 0.999, 0.6652, 0.789], ["O", 0.2715, 0.2708, 0.7777], ["O", 0.1543, 0.3311, 0.6569], ["Er", 0.0294, 0.1783, 0.7947], ["O", 0.6628, 0.6966, 0.8948], ["Zr", 0.2509, 0.1156, 0.747], ["O", 0.9765, 0.522, 0.7182], ["O", 0.6529, 0.3219, 0.6566], ["O", 0.6721, 0.8431, 0.9634], ["O", 0.9844, 0.0002, 0.8264], ["O", 0.0023, 0.2976, 0.7101], ["Er", 0.1385, 0.4612, 0.8699], ["O", 0.4672, 0.3233, 0.9122], ["Zr", 0.4887, 0.6962, 0.8742], ["O", 0.8484, 0.6871, 0.655], ["O", 0.4354, 0.2811, 0.7184], ["O", 0.8976, 0.9035, 0.9195], ["O", 0.3181, 0.6564, 0.848], ["Er", 0.234, 0.7162, 0.8114], ["O", 0.9792, 0.3545, 0.9072], ["O", 0.6782, 0.2319, 0.9076], ["O", 0.1732, 0.8674, 0.8328], ["O", 0.3294, 0.6828, 0.9627], ["Zr", 0.0179, 0.8667, 0.7997], ["Er", 0.8085, 0.5189, 0.6851], ["O", 0.6711, 0.3384, 0.9627], ["Zr", 0.8607, 0.416, 0.9312], ["O", 0.0174, 0.026, 0.9654], ["Zr", 0.3299, 0.8122, 0.9305], ["Zr", 0.3295, 0.3751, 0.9304], ["O", 0.6527, 0.8167, 0.8415], ["O", 0.0157, 0.0037, 0.6547], ["O", 0.8007, 0.7706, 0.7803], ["O", 0.0245, 0.5587, 0.8431], ["Zr", 0.5026, 0.1869, 0.9342], ["O", 0.3358, 0.6695, 0.6571], ["Zr", 0.4233, 0.9536, 0.7496], ["Er", 0.3434, 0.3551, 0.6852], ["O", 0.1706, 0.3371, 0.9627], ["Zr", 0.5147, 0.1577, 0.6888], ["O", 0.5748, 0.7557, 0.7318], ["Er", 0.5992, 0.3878, 0.7546], ["Er", 0.1494, 0.5211, 0.6876], ["O", 0.6359, 0.4556, 0.806], ["Zr", 0.9599, 0.1268, 0.6843], ["Zr", 0.1248, 0.9368, 0.6851], ["O", 0.1695, 0.6949, 0.899], ["O", 0.3369, 0.2002, 0.843], ["O", 0.8338, 0.6653, 0.9638], ["O", 0.3279, 0.5107, 0.8996], ["O", 0.9834, 0.499, 0.6557], ["O", 0.4734, 0.5591, 0.7855], ["O", 0.5692, 0.0269, 0.7155], ["O", 0.1692, 0.8308, 0.6548], ["Zr", 0.8337, 0.4777, 0.8137], ["O", 0.5066, 0.5207, 0.9609], ["O", 0.1459, 0.1274, 0.7069], ["O", 0.4804, 0.0032, 0.9616], ["O", 0.3389, 0.1585, 0.6576], ["O", 0.854, 0.6933, 0.8376], ["O", 0.9999, 0.7965, 0.7181], ["O", 0.3104, 0.0047, 0.7115], ["O", 0.8303, 0.9599, 0.7089], ["Zr", 0.6908, 0.1462, 0.8684], ["O", 0.2074, 0.8992, 0.767], ["O", 0.8359, 0.1584, 0.6551], ["O", 0.6914, 0.3055, 0.7153], ["O", 0.1714, 0.5664, 0.7708], ["O", 0.4885, 0.8383, 0.9045], ["O", 0.8219, 0.0743, 0.8821], ["O", 0.7113, 0.5822, 0.7245], ["O", 0.8613, 0.5671, 0.9043], ["O", 0.3293, 0.174, 0.9625], ["O", 0.1684, 0.8524, 0.9611], ["Er", 0.9408, 0.1439, 0.9285], ["O", 0.4544, 0.1442, 0.7649], ["Zr", 0.1216, 0.9831, 0.9309], ["Zr", 0.8554, 0.2995, 0.7383], ["Zr", 0.3767, 0.6221, 0.7531], ["O", 0.8623, 0.1758, 0.7691], ["O", 0.1681, 0.3457, 0.8302], ["O", 0.045, 0.0137, 0.7669], ["O", 0.7845, 0.2968, 0.8377], ["Er", 0.5284, 0.8337, 0.6863], ["Er", 0.858, 0.899, 0.8688], ["O", 0.1592, 0.1767, 0.9138], ["O", 0.8337, 0.1954, 0.9628], ["O", 0.502, 0.0048, 0.6568]]}, "structure_after_r2scan": {"lattice_angstrom": [[9.228, 5.328, 0.0], [-9.228, 5.328, 0.0], [0.0, 0.0, 44.313]], "sites_fractional": [["Si", 0.9951, 0.4961, 0.6189], ["Si", 0.1668, 0.8289, 0.6175], ["Si", 0.0014, 0.9954, 0.6167], ["Si", 0.164, 0.33, 0.6189], ["Si", 0.3311, 0.6621, 0.6194], ["Si", 0.3353, 0.1622, 0.6193], ["Si", 0.501, 0.4979, 0.6196], ["Si", 0.6672, 0.8301, 0.6189], ["Si", 0.4989, 0.9952, 0.6187], ["Si", 0.6625, 0.3274, 0.6192], ["Si", 0.8343, 0.6669, 0.6196], ["Si", 0.8323, 0.1617, 0.6186], ["C", 0.1646, 0.6615, 0.6047], ["C", 0.3337, 0.9968, 0.6044], ["C", 0.1687, 0.1653, 0.605], ["C", 0.332, 0.4965, 0.6052], ["C", 0.4983, 0.8292, 0.6049], ["C", 0.4988, 0.3299, 0.6047], ["C", 0.6669, 0.6642, 0.6048], ["C", 0.8342, 0.9968, 0.6041], ["C", 0.6657, 0.1628, 0.605], ["C", 0.8293, 0.4963, 0.6052], ["C", 0.0007, 0.83, 0.6037], ["C", 0.9984, 0.3307, 0.6048], ["Si", 0.1663, 0.6655, 0.5619], ["Si", 0.3336, 0.9997, 0.5617], ["Si", 0.1676, 0.167, 0.5619], ["Si", 0.333, 0.4995, 0.5622], ["Si", 0.4994, 0.8324, 0.562], ["Si", 0.4998, 0.3328, 0.562], ["Si", 0.6667, 0.6661, 0.5622], ["Si", 0.8333, 0.9993, 0.5616], ["Si", 0.6664, 0.1661, 0.562], ["Si", 0.8321, 0.4992, 0.5622], ["Si", 0.9997, 0.8324, 0.5614], ["Si", 0.9998, 0.333, 0.5619], ["C", 0.1667, 0.5, 0.5475], ["C", 0.3333, 0.8333, 0.5475], ["C", 0.1667, 1.0, 0.5475], ["C", 0.3333, 0.3333, 0.5475], ["C", 0.5, 0.6667, 0.5475], ["C", 0.5, 0.1667, 0.5475], ["C", 0.6667, 0.5, 0.5475], ["C", 0.8333, 0.8333, 0.5475], ["C", 0.6667, 1.0, 0.5475], ["C", 0.8333, 0.3333, 0.5475], ["C", 0.0, 0.6667, 0.5475], ["C", 0.0, 0.1667, 0.5475], ["Si", 0.1667, 0.5, 0.5048], ["Si", 0.3333, 0.8333, 0.5048], ["Si", 0.1667, 1.0, 0.5048], ["Si", 0.3333, 0.3333, 0.5048], ["Si", 0.5, 0.6667, 0.5048], ["Si", 0.5, 0.1667, 0.5048], ["Si", 0.6667, 0.5, 0.5048], ["Si", 0.8333, 0.8333, 0.5048], ["Si", 0.6667, 1.0, 0.5048], ["Si", 0.8333, 0.3333, 0.5048], ["Si", 0.0, 0.6667, 0.5048], ["Si", 0.0, 0.1667, 0.5048], ["C", 0.1667, 0.6667, 0.4905], ["C", 0.3333, 0.0, 0.4905], ["C", 0.1667, 0.1667, 0.4905], ["C", 0.3333, 0.5, 0.4905], ["C", 0.5, 0.8333, 0.4905], ["C", 0.5, 0.3333, 0.4905], ["C", 0.6667, 0.6667, 0.4905], ["C", 0.8333, 0.0, 0.4905], ["C", 0.6667, 0.1667, 0.4905], ["C", 0.8333, 0.5, 0.4905], ["C", 0.0, 0.8333, 0.4905], ["C", 0.0, 0.3333, 0.4905], ["Si", 0.1667, 0.6667, 0.4479], ["Si", 0.3333, 0.0, 0.4479], ["Si", 0.1667, 0.1667, 0.4479], ["Si", 0.3333, 0.5, 0.4479], ["Si", 0.5, 0.8333, 0.4479], ["Si", 0.5, 0.3333, 0.4479], ["Si", 0.6667, 0.6667, 0.4479], ["Si", 0.8333, 0.0, 0.4479], ["Si", 0.6667, 0.1667, 0.4479], ["Si", 0.8333, 0.5, 0.4479], ["Si", 0.0, 0.8333, 0.4479], ["Si", 0.0, 0.3333, 0.4479], ["C", 1.0, 0.5, 0.4339], ["C", 0.1667, 0.8333, 0.4339], ["C", 0.0, 0.0, 0.4339], ["C", 0.1667, 0.3333, 0.4339], ["C", 0.3333, 0.6667, 0.4339], ["C", 0.3333, 0.1667, 0.4339], ["C", 0.5, 0.5, 0.4339], ["C", 0.6667, 0.8333, 0.4339], ["C", 0.5, 1.0, 0.4339], ["C", 0.6667, 0.3333, 0.4339], ["C", 0.8333, 0.6667, 0.4339], ["C", 0.8333, 0.1667, 0.4339], ["Si", 1.0, 0.5, 0.3911], ["Si", 0.1667, 0.8333, 0.3911], ["Si", 0.0, 0.0, 0.3911], ["Si", 0.1667, 0.3333, 0.3911], ["Si", 0.3333, 0.6667, 0.3911], ["Si", 0.3333, 0.1667, 0.3911], ["Si", 0.5, 0.5, 0.3911], ["Si", 0.6667, 0.8333, 0.3911], ["Si", 0.5, 1.0, 0.3911], ["Si", 0.6667, 0.3333, 0.3911], ["Si", 0.8333, 0.6667, 0.3911], ["Si", 0.8333, 0.1667, 0.3911], ["C", 0.1667, 0.6667, 0.3769], ["C", 0.3333, 0.0, 0.3769], ["C", 0.1667, 0.1667, 0.3769], ["C", 0.3333, 0.5, 0.3769], ["C", 0.5, 0.8333, 0.3769], ["C", 0.5, 0.3333, 0.3769], ["C", 0.6667, 0.6667, 0.3769], ["C", 0.8333, 0.0, 0.3769], ["C", 0.6667, 0.1667, 0.3769], ["C", 0.8333, 0.5, 0.3769], ["C", 0.0, 0.8333, 0.3769], ["C", 0.0, 0.3333, 0.3769], ["H", 0.1667, 0.6667, 0.3528], ["H", 0.3333, 0.0, 0.3528], ["H", 0.1667, 0.1667, 0.3528], ["H", 0.3333, 0.5, 0.3528], ["H", 0.5, 0.8333, 0.3528], ["H", 0.5, 0.3333, 0.3528], ["H", 0.6667, 0.6667, 0.3528], ["H", 0.8333, 0.0, 0.3528], ["H", 0.6667, 0.1667, 0.3528], ["H", 0.8333, 0.5, 0.3528], ["H", 0.0, 0.8333, 0.3528], ["H", 0.0, 0.3333, 0.3528], ["Si", 0.0013, 0.5031, 0.0003], ["Si", 0.1657, 0.8359, 0.9989], ["Si", 0.0021, 0.0048, 0.0012], ["Si", 0.1664, 0.3347, 0.9995], ["Si", 0.3322, 0.6685, 0.9996], ["Si", 0.3315, 0.1685, 0.0001], ["Si", 0.5006, 0.505, 0.9986], ["Si", 0.6682, 0.8387, 0.0001], ["Si", 0.4967, 0.9997, 0.9989], ["Si", 0.6679, 0.3354, 0.9998], ["Si", 0.8346, 0.6678, 0.0004], ["Si", 0.8342, 0.173, 0.9989], ["C", 0.1669, 0.6704, 0.0137], ["C", 0.3322, 0.0017, 0.0136], ["C", 0.1681, 0.1702, 0.0149], ["C", 0.3338, 0.5023, 0.0133], ["C", 0.4998, 0.8356, 0.0135], ["C", 0.5006, 0.3368, 0.0128], ["C", 0.6671, 0.6695, 0.0136], ["C", 0.8343, 0.0053, 0.0137], ["C", 0.6647, 0.1669, 0.0132], ["C", 0.8331, 0.5009, 0.0142], ["C", 0.0003, 0.8354, 0.0139], ["C", 0.001, 0.3362, 0.0139], ["Si", 0.1667, 0.6675, 0.0565], ["Si", 0.3329, 0.0, 0.0565], ["Si", 0.1671, 0.1674, 0.057], ["Si", 0.3335, 0.5004, 0.0563], ["Si", 0.4999, 0.8339, 0.0564], ["Si", 0.5, 0.3341, 0.0563], ["Si", 0.6663, 0.6668, 0.0565], ["Si", 0.8334, 0.0013, 0.0566], ["Si", 0.6661, 0.1663, 0.0563], ["Si", 0.833, 0.4998, 0.0568], ["Si", 0.0003, 0.8335, 0.0567], ["Si", 0.0002, 0.3336, 0.0565], ["C", 0.1667, 0.5, 0.0709], ["C", 0.3333, 0.8333, 0.0709], ["C", 0.1667, 1.0, 0.0709], ["C", 0.3333, 0.3333, 0.0709], ["C", 0.5, 0.6667, 0.0709], ["C", 0.5, 0.1667, 0.0709], ["C", 0.6667, 0.5, 0.0709], ["C", 0.8333, 0.8333, 0.0709], ["C", 0.6667, 1.0, 0.0709], ["C", 0.8333, 0.3333, 0.0709], ["C", 0.0, 0.6667, 0.0709], ["C", 0.0, 0.1667, 0.0709], ["Si", 0.1667, 0.5, 0.1136], ["Si", 0.3333, 0.8333, 0.1136], ["Si", 0.1667, 1.0, 0.1136], ["Si", 0.3333, 0.3333, 0.1136], ["Si", 0.5, 0.6667, 0.1136], ["Si", 0.5, 0.1667, 0.1136], ["Si", 0.6667, 0.5, 0.1136], ["Si", 0.8333, 0.8333, 0.1136], ["Si", 0.6667, 1.0, 0.1136], ["Si", 0.8333, 0.3333, 0.1136], ["Si", 0.0, 0.6667, 0.1136], ["Si", 0.0, 0.1667, 0.1136], ["C", 0.1667, 0.6667, 0.1279], ["C", 0.3333, 0.0, 0.1279], ["C", 0.1667, 0.1667, 0.1279], ["C", 0.3333, 0.5, 0.1279], ["C", 0.5, 0.8333, 0.1279], ["C", 0.5, 0.3333, 0.1279], ["C", 0.6667, 0.6667, 0.1279], ["C", 0.8333, 0.0, 0.1279], ["C", 0.6667, 0.1667, 0.1279], ["C", 0.8333, 0.5, 0.1279], ["C", 0.0, 0.8333, 0.1279], ["C", 0.0, 0.3333, 0.1279], ["Si", 0.1667, 0.6667, 0.1705], ["Si", 0.3333, 0.0, 0.1705], ["Si", 0.1667, 0.1667, 0.1705], ["Si", 0.3333, 0.5, 0.1705], ["Si", 0.5, 0.8333, 0.1705], ["Si", 0.5, 0.3333, 0.1705], ["Si", 0.6667, 0.6667, 0.1705], ["Si", 0.8333, 0.0, 0.1705], ["Si", 0.6667, 0.1667, 0.1705], ["Si", 0.8333, 0.5, 0.1705], ["Si", 0.0, 0.8333, 0.1705], ["Si", 0.0, 0.3333, 0.1705], ["C", 1.0, 0.5, 0.1845], ["C", 0.1667, 0.8333, 0.1845], ["C", 0.0, 0.0, 0.1845], ["C", 0.1667, 0.3333, 0.1845], ["C", 0.3333, 0.6667, 0.1845], ["C", 0.3333, 0.1667, 0.1845], ["C", 0.5, 0.5, 0.1845], ["C", 0.6667, 0.8333, 0.1845], ["C", 0.5, 1.0, 0.1845], ["C", 0.6667, 0.3333, 0.1845], ["C", 0.8333, 0.6667, 0.1845], ["C", 0.8333, 0.1667, 0.1845], ["Si", 1.0, 0.5, 0.2273], ["Si", 0.1667, 0.8333, 0.2273], ["Si", 0.0, 0.0, 0.2273], ["Si", 0.1667, 0.3333, 0.2273], ["Si", 0.3333, 0.6667, 0.2273], ["Si", 0.3333, 0.1667, 0.2273], ["Si", 0.5, 0.5, 0.2273], ["Si", 0.6667, 0.8333, 0.2273], ["Si", 0.5, 1.0, 0.2273], ["Si", 0.6667, 0.3333, 0.2273], ["Si", 0.8333, 0.6667, 0.2273], ["Si", 0.8333, 0.1667, 0.2273], ["C", 0.1667, 0.6667, 0.2415], ["C", 0.3333, 0.0, 0.2415], ["C", 0.1667, 0.1667, 0.2415], ["C", 0.3333, 0.5, 0.2415], ["C", 0.5, 0.8333, 0.2415], ["C", 0.5, 0.3333, 0.2415], ["C", 0.6667, 0.6667, 0.2415], ["C", 0.8333, 0.0, 0.2415], ["C", 0.6667, 0.1667, 0.2415], ["C", 0.8333, 0.5, 0.2415], ["C", 0.0, 0.8333, 0.2415], ["C", 0.0, 0.3333, 0.2415], ["H", 0.1667, 0.6667, 0.2657], ["H", 0.3333, 0.0, 0.2657], ["H", 0.1667, 0.1667, 0.2657], ["H", 0.3333, 0.5, 0.2657], ["H", 0.5, 0.8333, 0.2657], ["H", 0.5, 0.3333, 0.2657], ["H", 0.6667, 0.6667, 0.2657], ["H", 0.8333, 0.0, 0.2657], ["H", 0.6667, 0.1667, 0.2657], ["H", 0.8333, 0.5, 0.2657], ["H", 0.0, 0.8333, 0.2657], ["H", 0.0, 0.3333, 0.2657], ["O", 0.4176, 0.7938, 0.7794], ["Zr", 0.3612, 0.3447, 0.8187], ["Zr", 0.6477, 0.6412, 0.8142], ["O", 0.9961, 0.504, 0.9636], ["Zr", 0.767, 0.7587, 0.7335], ["O", 0.6669, 0.835, 0.6553], ["O", 0.3064, 0.4777, 0.7155], ["O", 0.8027, 0.3833, 0.7718], ["O", 0.2796, 0.7199, 0.7237], ["Zr", 0.0082, 0.6659, 0.8744], ["O", 0.4911, 0.5101, 0.8453], ["O", 0.073, 0.8803, 0.8841], ["O", 0.4974, 0.4905, 0.656], ["O", 0.4781, 0.001, 0.8566], ["Zr", 0.2944, 0.9996, 0.8624], ["Zr", 0.7052, 0.7062, 0.9381], ["O", 0.3243, 0.9969, 0.9114], ["Zr", 0.0843, 0.6644, 0.7461], ["O", 0.995, 0.6411, 0.7892], ["O", 0.2683, 0.2528, 0.7771], ["O", 0.1547, 0.3233, 0.6571], ["Er", 0.0303, 0.1542, 0.7956], ["O", 0.66, 0.6782, 0.8947], ["Zr", 0.2474, 0.0975, 0.7464], ["O", 0.9731, 0.5005, 0.7178], ["O", 0.6519, 0.3153, 0.657], ["O", 0.6734, 0.8414, 0.9629], ["O", 0.9756, 0.9733, 0.8266], ["O", 0.0009, 0.2801, 0.7103], ["Er", 0.135, 0.4335, 0.8684], ["O", 0.4646, 0.3116, 0.9116], ["Zr", 0.4822, 0.6717, 0.8736], ["O", 0.849, 0.6753, 0.6563], ["O", 0.4351, 0.2644, 0.7175], ["O", 0.8919, 0.8876, 0.9188], ["O", 0.3114, 0.6302, 0.8472], ["Er", 0.2266, 0.6893, 0.811], ["O", 0.9801, 0.33, 0.9063], ["O", 0.6726, 0.2063, 0.9077], ["O", 0.1683, 0.8407, 0.8324], ["O", 0.329, 0.6748, 0.9628], ["Zr", 0.0124, 0.8422, 0.7997], ["Er", 0.8095, 0.5014, 0.6853], ["O", 0.6697, 0.329, 0.962], ["Zr", 0.8623, 0.3897, 0.9314], ["O", 0.0137, 0.0155, 0.9646], ["Zr", 0.3318, 0.8027, 0.9305], ["Zr", 0.3228, 0.3571, 0.9306], ["O", 0.6487, 0.7936, 0.8414], ["O", 0.0141, 0.9953, 0.6542], ["O", 0.7963, 0.7481, 0.779], ["O", 0.0225, 0.5328, 0.8427], ["Zr", 0.5008, 0.1771, 0.934], ["O", 0.326, 0.6583, 0.657], ["Zr", 0.4143, 0.9307, 0.7491], ["Er", 0.34, 0.3378, 0.6849], ["O", 0.1709, 0.3298, 0.9627], ["Zr", 0.5089, 0.1426, 0.6885], ["O", 0.567, 0.7365, 0.7295], ["Er", 0.5979, 0.3624, 0.7537], ["Er", 0.1453, 0.5012, 0.6875], ["O", 0.6255, 0.4306, 0.8046], ["Zr", 0.9548, 0.1108, 0.684], ["Zr", 0.1069, 0.9137, 0.6856], ["O", 0.173, 0.6851, 0.8987], ["O", 0.3338, 0.1715, 0.8408], ["O", 0.8327, 0.6638, 0.9633], ["O", 0.3205, 0.4877, 0.8984], ["O", 0.9859, 0.4931, 0.656], ["O", 0.4693, 0.5422, 0.785], ["O", 0.556, 0.0021, 0.7146], ["O", 0.1684, 0.8287, 0.6545], ["Zr", 0.8252, 0.455, 0.8143], ["O", 0.5046, 0.5142, 0.9605], ["O", 0.1451, 0.1128, 0.7064], ["O", 0.4797, 0.9949, 0.9613], ["O", 0.3426, 0.1562, 0.6571], ["O", 0.847, 0.667, 0.8365], ["O", 0.9904, 0.7672, 0.7184], ["O", 0.2998, 0.984, 0.7109], ["O", 0.8435, 0.9378, 0.7087], ["Zr", 0.6849, 0.1201, 0.8685], ["O", 0.2018, 0.8749, 0.7665], ["O", 0.8366, 0.1529, 0.6554], ["O", 0.6908, 0.2825, 0.7157], ["O", 0.1668, 0.5434, 0.7706], ["O", 0.4856, 0.8155, 0.9045], ["O", 0.8185, 0.05, 0.8815], ["O", 0.702, 0.5536, 0.7235], ["O", 0.8618, 0.537, 0.9031], ["O", 0.3317, 0.1707, 0.9624], ["O", 0.1669, 0.8438, 0.9611], ["Er", 0.9332, 0.1195, 0.9279], ["O", 0.4494, 0.1241, 0.7639], ["Zr", 0.1132, 0.9638, 0.9304], ["Zr", 0.8576, 0.2826, 0.7394], ["Zr", 0.3708, 0.6001, 0.7525], ["O", 0.8694, 0.1605, 0.77], ["O", 0.1671, 0.3198, 0.8304], ["O", 0.0473, 0.9955, 0.7681], ["O", 0.7736, 0.2742, 0.8383], ["Er", 0.5112, 0.814, 0.6852], ["Er", 0.8506, 0.8729, 0.869], ["O", 0.1526, 0.159, 0.9138], ["O", 0.8379, 0.1888, 0.9619], ["O", 0.4982, 0.9939, 0.6564]]}, "definitions": "The barrier for holes is the channel's valence edge less the insulator's, and that for electrons is the insulator's conduction edge less the channel's. By our own rule, the glass's valence edge passes over one filled level for every 20 anions, which in oxides usually puts it 0.2 to 0.7 eV under the highest, and with nitrogen can put it further. Its conduction edge passes over up to as many empty levels that are spread over fewer than ten atoms.", "run_times": ["r²SCAN and HSE06 on the channel's crystal in our DFT code (8 atoms): 8 s on 16 vCPUs (Intel Xeon).", "melt, quench and vibrations of the glass with PET-MAD, 6 runs (97 atoms): 1,962 to 2,021 s each on 4 vCPUs (AMD EPYC).", "r²SCAN relaxation of the glass in our DFT code, 6 runs (97 atoms): 93 to 653 s each on 16 vCPUs (AMD EPYC, Intel Xeon).", "levels of the glass in our DFT code, once with HSE06 and twice with dielectric-dependent PBE0, 6 runs (97 atoms): 244 to 417 s each on 16 vCPUs (AMD EPYC, Intel Xeon).", "melt and quench of the insulator on the channel with PET-MAD, 10 runs (274 atoms): 633 to 9,001 s each on 16 vCPUs (AMD EPYC, Intel Xeon).", "r²SCAN relaxation of the stack in our DFT code, 10 runs (370 atoms): 206 to 594 s each on 16 vCPUs (AMD EPYC, Intel Xeon)."]}